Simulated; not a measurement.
{"formula": "TaS2", "space_group": "Fmm2", "property": "magnetic ground state among collinear orders", "method": {"name": "r²SCAN+rVV10", "program": "dft", "known_error": "On metals with no moment on V to Ni or in an f shell in our tests, it told rightly whether a magnet has a net moment or is an antiferromagnet in 4 of 7, gave moments to 7 of 18 that have no magnetic order, and made weak magnets' moments several times too large. Its competing phases and elements may have used any of our builds. Put on one zero, their energies agreed within 0.13 meV per atom in nine of ten, but about one magnetic run in fifty ended in another state."}, "notes": ["The moments are spins alone, and a site's is that within a sphere whose radius is about 0.4 of its atom's shortest bond.", "The values with spin–orbit coupling rest on a further run, with no atom moved and the spins started along c. All the others leave it out.", "The magnetic orders were compared without spin–orbit coupling, which is strong on Ta, and can change which is lowest."], "caution": "Some of these results are doubtful; see the notes after them.", "values": {"magnetic_order": "ferromagnetic", "kind_of_order_is_decided_in_this_method": false, "net_moment_μB_per_formula_unit": 0.69, "magnetisation_T": 0.13, "site_moments_μB": {"Ta": 0.31}, "spin_polarisation_at_fermi_level_percent": -53, "with_spin_orbit": {"sizes_of_spin_moments_μB": {"Ta": 0.28}, "net_spin_moment_μB_per_formula_unit": 0.63}, "without_it_on_the_same_k_points": {"sizes_of_spin_moments_μB": {"Ta": 0.3}, "net_spin_moment_μB_per_formula_unit": 0.67}, "list_of_orders": [{"order": "parallel spins", "energy_meV_per_magnetic_atom": 0}, {"order": "spins opposed in all of the Ta–Ta pairs at 6.45 Å", "energy_meV_per_magnetic_atom": 0.7}, {"order": "no moments", "energy_meV_per_magnetic_atom": 21}]}, "structure": {"cell": {"a": 3.333, "b": 12.461, "c": 5.749}, "sites": [["Ta", "4a", 0, 0, 0], ["S", "8c", 0, 0.1249, 0.334]], "relaxed_in": "r²SCAN+rVV10", "starting_structure": "a calculated one from the Open Quantum Materials Database"}, "ground_state": {"method": "r²SCAN+rVV10", "program": "dft", "energy_above_hull_meV_per_atom": 6}, "notes_on_the_results": {"notes": ["By their coarse meshes of k-points, the list's energies can be several meV off.", "The polarisation is averaged over about 0.1 eV, and is negative since it favours the minority spin.", "The crystal lies 6 meV per atom above another structure of this formula, a measured one (COD 9007815) in space group P6_3/mmc.", "The magnetic order is undecided, since the lowest states are too close to rank with confidence. One of them has opposed spins and no net moment, and the values are for another. DFT often gives a metal weak moments that the real one lacks, so this one's may not be real.", "This is the lowest state found from 11 collinear starts. The list's distances and energies, per Ta, are from rougher runs with fewer k-points, on the structure relaxed from parallel spins. With the two compared states relaxed and with the full k-points, the best other state lies 0.8 meV per Ta higher.", "It isn't a half-metal: the minority spin has a gap of 0.32 eV, but the Fermi level lies 0.24 eV above it."]}}